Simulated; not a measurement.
{"formula": "MgAuP", "space_group": "P3m1", "property": "band gap", "method": {"name": "HSE06, without phonons or spin–orbit coupling, but for the values that name the coupling", "program": "dft", "known_error": "In our tests HSE06 closed several narrow gaps, of up to 0.3 eV, and an optical one of 0.75 eV. A zero can also be false where the real crystal has a lower symmetry."}, "structure": {"cell": {"a": 4.133, "c": 8.157}, "sites": [["Mg", "1a", 0, 0, 0], ["Mg", "1b", "1/3", "2/3", 0.3028], ["Au", "1a", 0, 0, 0.5013], ["Au", "1c", "2/3", "1/3", 0.82], ["P", "1c", "2/3", "1/3", 0.1174], ["P", "1c", "2/3", "1/3", 0.5335]], "relaxed_in": "r²SCAN", "starting_structure": "a calculated one from the Alexandria database"}, "values": {"band_gap_eV": 0.0, "band_gap_with_spin_orbit_eV": 0.0}, "ground_state": {"method": "r²SCAN", "program": "dft", "energy_above_hull_meV_per_atom": 86, "band_gap_eV": 0.0, "band_gap_with_spin_orbit_eV": 0.0, "magnetic_order": "none"}, "notes_on_the_results": {"notes": ["When HSE06 is made self-consistent with spin–orbit coupling, there is still no gap."]}, "run_times": {"this_property": ["HSE06 single point with band energies (6 atoms, 196 k-points, bands at 4 k-points): 32 s on 16 vCPUs (AMD EPYC).", "r²SCAN+SOC single point with band energies (6 atoms, 243 k-points, with a search for the band edges over many further k-points): 11 s on 16 vCPUs (AMD EPYC).", "HSE06+SOC single point with band energies (6 atoms, 196 k-points, bands at 3 k-points): 3.1 min on 16 vCPUs (AMD EPYC).", "Together these used 61 vCPU-minutes."]}}